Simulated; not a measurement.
{"subject": "A step of wet etching: the Ge–Si bond of Ge(OH)–Si at a corner of a ten-atom cage cut from silicon and capped with H, as on a (111) face, with Si elsewhere, attacked in water by F⁻, with 3 further water molecules", "context": "The cluster is a free molecule that stands for one site of SiGe, with no lattice to hold it. The etchant is met in ammonium fluoride and buffered HF. Clusters and etchants are crossed systematically, so this needn't be a workable etch, and one step's rate isn't a film's etch rate.", "cluster_smiles": "[OH][Ge:1]12[SiH2][SiH]3[SiH2][SiH]([SiH2][SiH]([SiH2]3)[SiH2:2]1)[SiH2]2", "etchant_smiles": "[F-:3]", "numbered_atoms": "1 is the centre, 2 leaves it, and 3 or an atom like it attacks. Protons on N, O, S and halogens are free to move, so the names are of the starting forms.", "total_charge": -1, "method": {"search": "A learned potential (OrbMol-v2), with a correction for the solvent that we fitted to DFT, searched at random for the complexes, intermediates and saddles, with protons passing directly or by way of the other molecules. It kept only paths on which the named etchant breaks the named bond, though a water may bind the centre too, and which leave the cluster's other bonds whole. So an attack by another of the molecules, on another bond or on a capping group may be faster. Most of that search ran on a quicker network that we taught to copy the potential, which then refined the lowest. All structures are closed shells, so no path by way of radicals, or of the solid's own electrons and holes, was searched.", "structures_and_vibrations": "B3LYP-D4 in PySCF, in a C-PCM continuum of water with SMD's radii (but at least 2 Å for metals), then converged the lowest candidates, followed each saddle downhill to both its ends by relaxations in short steps, and gave the vibrations, by differences of its forces. Its basis is def2-SVP on H to F, and def2-TZVP on heavier atoms without the main groups' f functions, with diffuse functions on N, chalcogens and halogens. Every structure, vibration and energy here is from DFT or beyond. ", "energies": "Final energies are single points by PySCF, in the def2-TZVPD basis with density fitting, in SMD's continuum of water at 25 °C, with SMD18's radii for Br and I and at least 2 Å for each metal. Elements past Kr have def2's scalar-relativistic core potentials, and there is no other relativity, no spin–orbit coupling and no counterpoise correction. The second continuum is C-PCM, with 1.2 times the van der Waals radii (1.32 Å for H, and at least 2.4 Å for metals) and no surface tensions. The values in a vacuum are on the same structures. There most ions with two or more negative charges don't bind their last electrons, which only the basis holds in.", "charges_and_bond_orders": "Charges, Wiberg's bond orders (both in intrinsic atomic orbitals) and frontier levels are ωB97M-V's in SMD. Atoms are numbered by their lines in that point's own structure, and angles are in degrees.", "free_energies": "A free energy adds to each method's energy the zero-point and thermal terms of a rigid rotor and harmonic oscillator, with Grimme's free-rotor entropy for soft modes, at 1 mol/L. Each state is the lowest arrangement that was found for it, with no symmetry number or entropy of conformers, so values are for one bond. Changes of conformer and of hydrogen bonds, the moves of protons away from an intermediate's centre or within the reactants' and products' complexes, and a metal's uptake of water are all taken to be fast.", "barriers_and_rates": "The barrier is the largest rise in free energy along the path, from the separate reactants, their complex, or any intermediate that is reached before that rise's top. B3LYP-D4, with estimated thermal terms, judges which minima off the path are so reached. But where such a minimum seemed deep enough to raise the barrier, and its way in lay within about 30 kJ/mol of that top, ωB97M-V at 25 °C settles it for all methods. Every method's barrier is along the path that is lowest by ωB97M-V, which needn't be its own lowest. Rates are Eyring's, with no tunnelling or recrossing. The continuum is that of pure water at 25 °C at every temperature, which is a rough stand-in for a hot or concentrated bath, and its own entropy is counted in the energy. Bringing molecules together costs a gas's entropy here, so a barrier from the separate reactants probably grows too fast with temperature, by roughly 15 kJ/mol in 100 K, and these rates give no reliable activation energy."}, "known_errors": "These calculations missed their check against measurements, in every method. On 31 measured rates of molecules in water, ωB97M-V's barriers are 13 kJ/mol (17%) off on average, which is over a hundredfold in rate. It orders 49 of 53 clearly different pairs of molecules' rates rightly, but its differences are about as far off as the measured ones are large. Against 19 etch rates of Si, Ge and their compounds, each taken as one site's barrier, it's 27 kJ/mol (30%) off, and orders only 16 of 21 clear pairs rightly, so it doesn't predict selectivities. Its 22 activation energies are 30 kJ/mol (51%) too low on average. No molecule tested an oxidation, fluoride's attack on Si, or any bond of Si or Ge but Si–O, and nothing tested HfO₂, ZrO₂, a low-k film or any III–V compound but AlN. For bonds of Ge, ωB97M-V rightly makes SiGe slower than Si in TMAH, but with a barrier 40 kJ/mol (46%) too high. That of Ge in H₂O₂ is 57 (83%) too high, which wrongly makes it slower than Si there, though it really etches far faster. In our own tests, three new searches in place of the one, with an earlier and less thorough way of following them up, moved 102 barriers by 4 kJ/mol (6%) on average, 13 of them by over 10, and by at most 26. Converging and vibrating the structures again in a triple-zeta basis on every atom moved 21 smaller cases' barriers by 1.2 kJ/mol (1.4%) on average, and by at most 4. The forces leave out the grid's response. Adding it, on a finer grid, moved 34 structures' free energies by 0.3 kJ/mol on average (0.4% of a typical barrier), and by at most 3.", "separate_reactants": {"about": "The zero of every level is the cluster alone at 1 mol/L, and the etchant together with its waters at 1 mol/L, each in the continuum.", "cluster": {"centre": "Ge2", "centre's_charge": 0.35, "centre's_neighbours": [{"atoms": "Ge2–Si10", "group": "SiH₂(Si), which leaves", "length_ang": 2.397, "bond_order": 0.97, "charge": 0.27}, {"atoms": "Ge2–O1", "group": "OH", "length_ang": 1.847, "bond_order": 0.74, "charge": -0.88, "hydrogen_bonds_accepted": 0, "angle_from_the_leaving_atom": 105}, {"atoms": "Ge2–Si3", "group": "SiH₂(Si)", "length_ang": 2.404, "bond_order": 0.95, "charge": 0.25, "angle_from_the_leaving_atom": 110}, {"atoms": "Ge2–Si11", "group": "SiH₂(Si)", "length_ang": 2.404, "bond_order": 0.95, "charge": 0.25, "angle_from_the_leaving_atom": 110}], "highest_filled_eV": -9.034, "lowest_empty_eV": 0.162}, "etchant_with_its_waters": {"molecules": "F⁻ + 3 H₂O", "highest_filled_eV": -11.043, "imaginary_modes_counted_as_real_per_cm": ["44i"]}}, "mechanism": "direct: no adduct of the new group was found to lie on the path", "lowest_path_found": [{"point": "the reactants' complex", "molecules": "GeSi₉H₁₆O + F⁻ + 3 H₂O", "free_energy_at_25_C_kJ_per_mol": {"ωB97M-V": 25.9, "PBE0-D3(BJ)": 23.4, "r²SCAN-D4": 20.2, "LC-ωPBE-D3(BJ)": 27.8, "ωB97M-V in C-PCM": 25.4}, "energy_without_thermal_terms_by_ωB97M-V_kJ_per_mol": -44.0, "centre": "Ge2", "centre's_charge": 0.35, "centre's_neighbours": [{"atoms": "Ge2–Si10", "group": "SiH₂(Si), which leaves", "length_ang": 2.406, "bond_order": 0.95, "charge": 0.23}, {"atoms": "Ge2–O1", "group": "OH", "length_ang": 1.834, "bond_order": 0.76, "charge": -0.86, "hydrogen_bonds_accepted": 1, "angle_from_the_leaving_atom": 111}, {"atoms": "Ge2–Si3", "group": "SiH₂(Si)", "length_ang": 2.398, "bond_order": 0.97, "charge": 0.26, "angle_from_the_leaving_atom": 109}, {"atoms": "Ge2–Si11", "group": "SiH₂(Si)", "length_ang": 2.404, "bond_order": 0.95, "charge": 0.25, "angle_from_the_leaving_atom": 111}]}, {"point": "saddle 1", "what": "Between the two ends of its descents, Ge2–F12 forms, Ge2–Si10 breaks and H16 moves from O1 to Si10.", "unstable_mode_per_cm": "1160i", "that_mode_mostly_changes": ["O1–H16", "Si10–H16"], "free_energy_at_25_C_kJ_per_mol": {"ωB97M-V": 148.3, "PBE0-D3(BJ)": 146.6, "r²SCAN-D4": 130.1, "LC-ωPBE-D3(BJ)": 167.5, "ωB97M-V in C-PCM": 145.4}, "energy_without_thermal_terms_by_ωB97M-V_kJ_per_mol": 99.5, "centre": "Ge2", "centre's_charge": 0.9, "centre's_neighbours": [{"atoms": "Ge2–Si10", "group": "SiH₂(Si), which leaves", "length_ang": 4.131, "bond_order": 0, "charge": -0.06}, {"atoms": "Ge2–O1", "group": "OH", "length_ang": 1.782, "bond_order": 0.83, "charge": -0.88, "hydrogen_bonds_accepted": 2, "angle_from_the_leaving_atom": 43}, {"atoms": "Ge2–Si3", "group": "SiH₂(Si)", "length_ang": 2.415, "bond_order": 0.93, "charge": 0.23, "angle_from_the_leaving_atom": 93}, {"atoms": "Ge2–Si11", "group": "SiH₂(Si)", "length_ang": 2.415, "bond_order": 0.93, "charge": 0.24, "angle_from_the_leaving_atom": 93}, {"atoms": "Ge2–F12", "group": "F", "length_ang": 1.843, "bond_order": 0.56, "charge": -0.59, "hydrogen_bonds_accepted": 1, "angle_from_the_leaving_atom": 145}], "other_changing_bonds": [{"atoms": "O1–H16", "length_ang": 1.264, "bond_order": 0.37}, {"atoms": "Si10–H16", "length_ang": 1.824, "bond_order": 0.56}]}, {"point": "the products' complex", "molecules": "GeSi₉H₁₈O₂F⁻ + 2 H₂O", "free_energy_at_25_C_kJ_per_mol": {"ωB97M-V": 31.1, "PBE0-D3(BJ)": 60.8, "r²SCAN-D4": 38.4, "LC-ωPBE-D3(BJ)": 50.0, "ωB97M-V in C-PCM": 34.0}, "energy_without_thermal_terms_by_ωB97M-V_kJ_per_mol": -25.3, "centre": "Ge2", "centre's_charge": 0.92, "centre's_neighbours": [{"atoms": "Ge2–Si10", "group": "SiH₃(Si), which leaves", "length_ang": 4.61, "bond_order": 0, "charge": 0.41}, {"atoms": "Ge2–O1", "group": "OH", "length_ang": 1.834, "bond_order": 0.72, "charge": -0.89, "hydrogen_bonds_accepted": 0}, {"atoms": "Ge2–Si3", "group": "SiH₂(Si)", "length_ang": 2.397, "bond_order": 0.92, "charge": 0.21}, {"atoms": "Ge2–Si11", "group": "SiH₂(Si)", "length_ang": 2.394, "bond_order": 0.92, "charge": 0.24}, {"atoms": "Ge2–F12", "group": "F", "length_ang": 2.21, "bond_order": 0.23, "charge": -0.68, "hydrogen_bonds_accepted": 1}, {"atoms": "Ge2–O14", "group": "OH", "length_ang": 1.909, "bond_order": 0.58, "charge": -0.88, "hydrogen_bonds_accepted": 1}]}], "barrier": {"at_25_C_kJ_per_mol": {"ωB97M-V": 148.3, "PBE0-D3(BJ)": 146.6, "r²SCAN-D4": 130.1, "LC-ωPBE-D3(BJ)": 167.5, "ωB97M-V in C-PCM": 145.4}, "range_over_the_methods_kJ_per_mol": 37.4, "that_range_as_percent_of_ωB97M-V's_barrier": 25, "by_ωB97M-V_it_runs": "from the separate reactants to saddle 1", "its_parts_by_ωB97M-V_kJ_per_mol": {"energy_in_a_vacuum": 6.9, "the_continuum": 92.5, "zero_point_energy": -8.5, "thermal_enthalpy": -0.5, "minus_T_times_entropy": 57.9}, "the_same_rise_by_the_structures'_B3LYP-D4_kJ_per_mol": 148.0}, "rates": [{"celsius": 25, "barrier_by_ωB97M-V_kJ_per_mol": 148.3, "log10_of_the_rate_per_second_with_1_mol_per_L_of_etchant": {"ωB97M-V": -13.2, "PBE0-D3(BJ)": -12.9, "r²SCAN-D4": -10.0, "LC-ωPBE-D3(BJ)": -16.5, "ωB97M-V in C-PCM": -12.7}, "log10_of_the_dilute_rate_constant_from_the_separate_reactants_by_ωB97M-V_L_per_mol_s": -13.2}, {"celsius": 80, "barrier_by_ωB97M-V_kJ_per_mol": 159.2, "log10_of_the_rate_per_second_with_1_mol_per_L_of_etchant": {"ωB97M-V": -10.7, "PBE0-D3(BJ)": -10.4, "r²SCAN-D4": -8.0, "LC-ωPBE-D3(BJ)": -13.5, "ωB97M-V in C-PCM": -10.2}}], "another_path": {"mechanism": "associative: the centre takes a new group, and the bond breaks afterwards", "points": ["the reactants' complex", {"point": "saddle 2", "what": "Between the two ends of its descents, Ge2–F12 forms.", "unstable_mode_per_cm": "86i", "that_mode_mostly_changes": ["Ge2–F12"], "free_energy_at_25_C_kJ_per_mol": {"ωB97M-V": 87.9, "PBE0-D3(BJ)": 94.2, "r²SCAN-D4": 85.6, "LC-ωPBE-D3(BJ)": 99.4, "ωB97M-V in C-PCM": 82.3}, "energy_without_thermal_terms_by_ωB97M-V_kJ_per_mol": 19.9, "centre": "Ge2", "centre's_charge": 0.48, "centre's_neighbours": [{"atoms": "Ge2–Si10", "group": "SiH₂(Si), which leaves", "length_ang": 2.47, "bond_order": 0.87, "charge": 0.14}, {"atoms": "Ge2–O1", "group": "OH", "length_ang": 1.865, "bond_order": 0.69, "charge": -0.84, "hydrogen_bonds_accepted": 1, "angle_from_the_leaving_atom": 92}, {"atoms": "Ge2–Si3", "group": "SiH₂(Si)", "length_ang": 2.4, "bond_order": 0.94, "charge": 0.24, "angle_from_the_leaving_atom": 101}, {"atoms": "Ge2–Si11", "group": "SiH₂(Si)", "length_ang": 2.398, "bond_order": 0.95, "charge": 0.27, "angle_from_the_leaving_atom": 101}, {"atoms": "Ge2–F12", "group": "F", "length_ang": 2.283, "bond_order": 0.18, "charge": -0.8, "hydrogen_bonds_accepted": 0, "angle_from_the_leaving_atom": 168}]}, {"point": "intermediate 1", "what": "an adduct", "molecules": "GeSi₉H₁₆OF⁻ + 3 H₂O", "free_energy_at_25_C_kJ_per_mol": {"ωB97M-V": 86.2, "PBE0-D3(BJ)": 92.0, "r²SCAN-D4": 82.3, "LC-ωPBE-D3(BJ)": 101.0, "ωB97M-V in C-PCM": 79.2}, "energy_without_thermal_terms_by_ωB97M-V_kJ_per_mol": 16.0, "centre": "Ge2", "centre's_charge": 0.55, "centre's_neighbours": [{"atoms": "Ge2–Si10", "group": "SiH₂(Si), which leaves", "length_ang": 2.51, "bond_order": 0.82, "charge": 0.1}, {"atoms": "Ge2–O1", "group": "OH", "length_ang": 1.869, "bond_order": 0.68, "charge": -0.85, "hydrogen_bonds_accepted": 1, "angle_from_the_leaving_atom": 89}, {"atoms": "Ge2–Si3", "group": "SiH₂(Si)", "length_ang": 2.405, "bond_order": 0.93, "charge": 0.23, "angle_from_the_leaving_atom": 98}, {"atoms": "Ge2–Si11", "group": "SiH₂(Si)", "length_ang": 2.405, "bond_order": 0.94, "charge": 0.25, "angle_from_the_leaving_atom": 98}, {"atoms": "Ge2–F12", "group": "F", "length_ang": 2.109, "bond_order": 0.26, "charge": -0.76, "hydrogen_bonds_accepted": 0, "angle_from_the_leaving_atom": 171}]}, {"point": "saddle 3", "what": "Between the two ends of its descents, Ge2–Si10 breaks and H16 moves from O1 to Si10.", "unstable_mode_per_cm": "1190i", "that_mode_mostly_changes": ["O1–H16", "Si10–H16"], "free_energy_at_25_C_kJ_per_mol": {"ωB97M-V": 152.5, "PBE0-D3(BJ)": 149.5, "r²SCAN-D4": 133.2, "LC-ωPBE-D3(BJ)": 171.7, "ωB97M-V in C-PCM": 142.9}, "energy_without_thermal_terms_by_ωB97M-V_kJ_per_mol": 103.2, "centre": "Ge2", "centre's_charge": 0.92, "centre's_neighbours": [{"atoms": "Ge2–Si10", "group": "SiH₂(Si), which leaves", "length_ang": 4.159, "bond_order": 0, "charge": -0.05}, {"atoms": "Ge2–O1", "group": "OH", "length_ang": 1.78, "bond_order": 0.83, "charge": -0.88, "hydrogen_bonds_accepted": 2, "angle_from_the_leaving_atom": 42}, {"atoms": "Ge2–Si3", "group": "SiH₂(Si)", "length_ang": 2.414, "bond_order": 0.92, "charge": 0.23, "angle_from_the_leaving_atom": 95}, {"atoms": "Ge2–Si11", "group": "SiH₂(Si)", "length_ang": 2.415, "bond_order": 0.92, "charge": 0.23, "angle_from_the_leaving_atom": 91}, {"atoms": "Ge2–F12", "group": "F", "length_ang": 1.829, "bond_order": 0.57, "charge": -0.61, "hydrogen_bonds_accepted": 0, "angle_from_the_leaving_atom": 144}], "other_changing_bonds": [{"atoms": "O1–H16", "length_ang": 1.267, "bond_order": 0.36}, {"atoms": "Si10–H16", "length_ang": 1.82, "bond_order": 0.57}]}, "the products' complex"], "barrier_at_25_C_kJ_per_mol": {"ωB97M-V": 152.5, "PBE0-D3(BJ)": 149.5, "r²SCAN-D4": 133.2, "LC-ωPBE-D3(BJ)": 171.7, "ωB97M-V in C-PCM": 142.9}}, "net_reaction": {"about": "That bond's reaction with the neutral reagent, between separate molecules in the continuum with no explicit water, each at 1 mol/L but for water, which is pure. Against eight measured equilibria, ωB97M-V's net reactions are 28 kJ/mol (109%) too favourable for the four in which HF replaces a borate's OH, and 6 (47%) off on average for the rest. Against the NBS tables (Wagman et al., J. Phys. Chem. Ref. Data 11, Suppl. 2, 1982), ωB97M-V in SMD hydrates a lone HF 14 kJ/mol (43%) too weakly, and a water 4 kJ/mol (16%) too strongly, which by itself makes the side with HF too high.", "smiles": "F + [OH][Ge]12[SiH2][SiH]3[SiH2][SiH]([SiH2][SiH]([SiH2]3)[SiH2]1)[SiH2]2 >> [OH][Ge]1([F])[SiH2][SiH]2[SiH2][SiH]([SiH3])[SiH2][SiH]([SiH2]2)[SiH2]1", "free_energy_at_25_C_kJ_per_mol": {"ωB97M-V": -18.0, "PBE0-D3(BJ)": 0.3, "r²SCAN-D4": -16.4, "LC-ωPBE-D3(BJ)": -4.7, "ωB97M-V in C-PCM": -14.8}, "energy_without_thermal_terms_by_ωB97M-V_kJ_per_mol": -45.4}, "other_saddles_or_held_points": {"about": "These are the structures' own B3LYP-D4 energies, with no thermal terms, above the reactants' complex. None is on the paths above.", "list": [{"between": ["intermediate 1", "an intermediate with the bond broken and a new group on the centre"], "is_a_saddle": false, "energy_kJ_per_mol": 118.2, "changing_bonds_ang": ["Ge–Si 3.91"]}, {"between": ["the reactants' complex", "an intermediate with the bond broken and a new group on the centre"], "is_a_saddle": false, "energy_kJ_per_mol": 130.4, "changing_bonds_ang": ["Ge–Si 4.31"]}, {"between": ["the products' complex", "an intermediate with the bond broken and a new group on the centre"], "is_a_saddle": true, "energy_kJ_per_mol": 143.4, "changing_bonds_ang": ["O–H 1.28", "Si–H 1.81"]}]}, "starts_in_the_search": 8412, "series": ["M(OH)–M′ in a ten-atom cage, as on a (111) face, in which what changes is the elements", "Ge(OH)–Si at a corner of a ten-atom cage cut from silicon and capped with H, as on a (111) face, with Si elsewhere with each etchant"], "structures_ang": {"the separate cluster": ["O -2.942 -2.052 1.758", "Ge -1.588 -1.069 0.973", "Si 0.101 -0.525 2.595", "Si 1.820 0.616 1.474", "Si 0.957 2.573 0.504", "Si -0.705 2.055 -1.072", "Si 0.202 0.664 -2.733", "Si 1.054 -1.309 -1.785", "Si 2.706 -0.764 -0.207", "Si -0.681 -2.491 -0.731", "Si -2.475 0.941 -0.003", "H -3.374 -1.546 2.464", "H -0.486 0.329 3.663", "H 0.617 -1.773 3.220", "H 2.897 0.975 2.442", "H 2.058 3.319 -0.167", "H 0.388 3.451 1.565", "H -1.208 3.313 -1.697", "H -0.845 0.329 -3.738", "H 1.299 1.386 -3.435", "H 1.649 -2.160 -2.857", "H 3.824 -0.055 -0.890", "H 3.255 -2.009 0.400", "H -1.745 -2.845 -1.709", "H -0.166 -3.744 -0.117", "H -3.544 0.594 -0.979", "H -3.068 1.797 1.060"], "the reactants' complex": ["O -2.516 1.322 -0.571", "Ge -0.985 0.632 0.167", "Si -1.619 -0.241 2.309", "Si 0.300 -1.133 3.328", "Si 1.915 0.553 3.580", "Si 2.535 1.425 1.489", "Si 3.386 -0.303 0.146", "Si 1.794 -2.008 -0.122", "Si 1.182 -2.845 1.984", "Si -0.109 -1.147 -1.195", "Si 0.652 2.369 0.455", "F -2.132 1.923 -3.045", "O -2.955 -0.357 -3.945", "O -4.152 -0.776 -1.421", "O 0.343 2.186 -3.780", "H -2.352 1.603 -1.521", "H -2.193 0.848 3.146", "H -2.656 -1.294 2.136", "H -0.057 -1.684 4.667", "H 3.114 -0.013 4.258", "H 1.376 1.644 4.439", "H 3.585 2.468 1.680", "H 4.610 -0.865 0.782", "H 3.771 0.239 -1.187", "H 2.380 -3.109 -0.942", "H 2.378 -3.429 2.655", "H 0.174 -3.929 1.822", "H -1.134 -2.212 -1.360", "H 0.252 -0.634 -2.545", "H 0.079 3.446 1.308", "H 1.018 2.959 -0.860", "H -2.604 0.527 -3.633", "H -2.169 -0.905 -4.087", "H -3.798 -0.769 -2.337", "H -3.642 -0.049 -0.997", "H -0.601 2.074 -3.477", "H 0.830 1.484 -3.325"], "saddle 1": ["O 0.584 -0.784 1.991", "Ge -0.769 -1.210 0.913", "Si -2.285 0.647 0.619", "Si -1.961 1.667 -1.470", "Si -1.859 0.014 -3.135", "Si 0.102 -1.258 -2.916", "Si 1.986 0.140 -3.000", "Si 2.012 1.913 -1.458", "Si -0.051 3.031 -1.570", "Si 2.568 1.218 0.730", "Si -0.040 -2.547 -0.961", "F -1.711 -2.401 1.957", "O -2.602 -1.010 4.260", "O 2.203 -2.893 2.503", "O -0.227 0.470 4.216", "H 1.399 0.033 1.476", "H -3.668 0.101 0.697", "H -2.078 1.595 1.744", "H -3.159 2.524 -1.721", "H -3.056 -0.870 -3.056", "H -1.865 0.671 -4.472", "H 0.180 -2.218 -4.058", "H 2.031 0.678 -4.391", "H 3.203 -0.707 -2.830", "H 2.987 2.890 -2.045", "H -0.152 3.779 -2.858", "H -0.146 4.044 -0.479", "H 2.750 2.551 1.421", "H 4.000 0.771 0.538", "H 1.260 -3.173 -0.596", "H -1.053 -3.622 -1.147", "H -2.414 -1.593 3.501", "H -1.800 -0.439 4.307", "H 2.331 -3.307 1.637", "H 1.604 -2.121 2.318", "H -0.404 1.386 3.954", "H 0.102 0.028 3.382"], "the products' complex": ["O 0.661 -2.899 2.436", "Ge 0.682 -1.366 1.429", "Si 0.289 -1.711 -0.910", "Si -1.481 -0.400 -1.734", "Si -2.852 0.574 -0.100", "Si -1.584 1.861 1.393", "Si -0.661 3.633 0.155", "Si 0.558 2.928 -1.726", "Si -0.650 1.382 -3.017", "Si 2.603 2.026 -1.031", "Si 0.037 0.635 2.575", "F -1.502 -1.688 1.543", "O 3.527 -3.634 0.370", "O 2.586 -1.384 1.564", "O -2.951 -3.455 0.304", "H -0.275 -3.132 2.544", "H -0.048 -3.151 -1.095", "H 1.521 -1.440 -1.705", "H -2.317 -1.240 -2.642", "H -3.726 1.542 -0.833", "H -3.761 -0.384 0.576", "H -2.504 2.490 2.390", "H -1.778 4.504 -0.312", "H 0.221 4.468 1.018", "H 0.860 4.121 -2.572", "H 0.229 0.879 -4.111", "H -1.791 2.099 -3.656", "H 2.365 0.995 0.010", "H 3.464 3.084 -0.438", "H -0.542 0.225 3.885", "H 1.215 1.502 2.865", "H 2.805 -4.268 0.486", "H 3.198 -2.806 0.811", "H 3.337 1.392 -2.157", "H 2.972 -0.612 1.124", "H -2.326 -3.989 -0.206", "H -2.386 -2.779 0.769"], "saddle 2": ["O 0.728 -2.474 0.910", "Ge -0.153 -0.891 0.465", "Si 1.006 1.153 0.954", "Si -0.002 2.913 -0.236", "Si -2.322 2.919 0.121", "Si -3.319 0.974 -0.736", "Si -2.789 0.753 -3.011", "Si -0.462 0.603 -3.259", "Si 0.438 2.639 -2.524", "Si 0.362 -1.155 -1.937", "Si -2.551 -0.914 0.436", "F -0.408 -1.050 2.728", "O 3.371 -1.390 3.380", "O 1.593 -3.483 3.870", "O 3.387 -2.037 0.720", "H 2.411 -2.233 0.720", "H 1.059 1.492 2.400", "H 2.412 1.020 0.475", "H 0.563 4.216 0.227", "H -2.608 3.029 1.580", "H -2.920 4.113 -0.542", "H -4.801 1.082 -0.579", "H -3.316 1.922 -3.771", "H -3.451 -0.468 -3.553", "H -0.134 0.415 -4.705", "H 1.911 2.667 -2.747", "H -0.153 3.771 -3.294", "H -0.206 -2.426 -2.484", "H 1.836 -1.232 -2.172", "H -3.176 -0.941 1.784", "H -3.003 -2.134 -0.293", "H 2.917 -0.540 3.486", "H 2.225 -2.739 3.730", "H 0.618 -2.532 1.879", "H 2.018 -4.244 3.448", "H 3.483 -1.273 0.131", "H 3.438 -1.524 2.401"], "intermediate 1": ["O 0.746 -2.483 0.931", "Ge -0.165 -0.885 0.598", "Si 1.027 1.172 0.963", "Si -0.005 2.917 -0.228", "Si -2.324 2.907 0.140", "Si -3.320 0.967 -0.731", "Si -2.774 0.748 -3.002", "Si -0.446 0.575 -3.219", "Si 0.431 2.633 -2.515", "Si 0.357 -1.155 -1.843", "Si -2.564 -0.930 0.434", "F -0.441 -0.951 2.687", "O 3.400 -1.415 3.354", "O 1.443 -3.373 3.653", "O 3.398 -2.031 0.685", "H 2.421 -2.224 0.693", "H 1.151 1.557 2.396", "H 2.412 1.018 0.430", "H 0.548 4.229 0.225", "H -2.603 3.003 1.601", "H -2.931 4.106 -0.506", "H -4.802 1.081 -0.583", "H -3.288 1.920 -3.767", "H -3.445 -0.467 -3.547", "H -0.108 0.374 -4.661", "H 1.905 2.680 -2.738", "H -0.171 3.751 -3.295", "H -0.204 -2.425 -2.406", "H 1.830 -1.235 -2.101", "H -3.263 -1.004 1.746", "H -2.963 -2.138 -0.347", "H 2.989 -0.544 3.465", "H 2.157 -2.693 3.623", "H 0.740 -2.670 1.892", "H 1.899 -4.214 3.498", "H 3.492 -1.263 0.102", "H 3.470 -1.540 2.374"], "saddle 3": ["O -1.010 -0.139 -1.715", "Ge 0.665 0.462 -1.654", "Si 0.789 2.610 -0.560", "Si 1.494 2.375 1.666", "Si 3.424 1.040 1.707", "Si 2.899 -1.179 1.148", "Si 1.307 -2.012 2.658", "Si -0.680 -0.771 2.817", "Si -0.140 1.498 3.108", "Si -2.120 -1.145 0.983", "Si 2.234 -1.288 -1.101", "F 0.990 0.814 -3.419", "O -1.616 -2.050 -3.486", "O -3.881 -0.506 -4.165", "O -2.920 1.560 -2.502", "H -1.460 -0.570 -0.612", "H 1.782 3.433 -1.304", "H -0.544 3.263 -0.663", "H 1.849 3.743 2.151", "H 4.444 1.584 0.767", "H 4.009 1.066 3.078", "H 4.137 -2.007 1.269", "H 1.000 -3.424 2.286", "H 1.990 -2.059 3.985", "H -1.264 -1.177 4.138", "H 0.384 1.716 4.489", "H -1.368 2.337 2.983", "H -3.397 -0.497 1.470", "H -2.433 -2.615 1.148", "H 1.609 -2.595 -1.438", "H 3.425 -1.092 -1.972", "H -1.812 -2.851 -2.977", "H -1.342 -1.373 -2.804", "H -3.655 0.270 -3.605", "H -3.144 -1.130 -3.986", "H -3.460 1.742 -1.718", "H -2.186 0.966 -2.174"]}, "run_times": ["search by a learned potential (OrbMol-v2) plus a model of solvation (37 atoms): 824 s on 32 vCPUs (AMD EPYC).", "convergence of saddles, with the descents to their ends, by B3LYP-D4 in C-PCM water, in PySCF, 5 runs (37 atoms): 2,442 to 6,411 s each on 32 vCPUs (AMD EPYC, Intel Xeon).", "relaxation of the lowest candidates by B3LYP-D4 in C-PCM water, in PySCF, 3 runs (37 atoms): 1,317 to 1,894 s each on 32 vCPUs (AMD EPYC).", "vibrations by B3LYP-D4 in C-PCM water, in PySCF, 14 runs (27 to 37 atoms): 1,036 to 2,014 s each on 32 vCPUs (AMD EPYC, Intel Xeon).", "def2-TZVPD single points in PySCF, in four functionals in SMD water, and in ωB97M-V also in C-PCM and a vacuum, 8 runs (37 atoms): 896 to 1,501 s each on 16 vCPUs (AMD EPYC, Intel Xeon).", "search by a learned potential (OrbMol-v2) plus a model of solvation, 3 runs (10 to 29 atoms): 170 to 464 s each on 16 vCPUs (AMD EPYC, Intel Xeon).", "relaxation of the lowest candidates by B3LYP-D4 in C-PCM water, in PySCF, 2 runs (27 to 29 atoms): 99 to 681 s each on 16 vCPUs (AMD EPYC).", "relaxation of the lowest candidates by B3LYP-D4 in C-PCM water, in PySCF, 2 runs (2 to 10 atoms): 12 to 149 s each on 4 vCPUs (AMD EPYC, Intel Xeon).", "vibrations by B3LYP-D4 in C-PCM water, in PySCF, 2 runs (2 to 10 atoms): 7 to 75 s each on 4 vCPUs (AMD EPYC, Intel Xeon).", "search by a learned potential (OrbMol-v2) plus a model of solvation (2 atoms): 11 s on 4 vCPUs (AMD EPYC).", "def2-TZVPD single points in PySCF, in four functionals in SMD water, and in ωB97M-V also in C-PCM and a vacuum, 2 runs (27 to 29 atoms): 669 to 945 s each on 8 vCPUs (AMD EPYC).", "def2-TZVPD single points in PySCF, in four functionals in SMD water, and in ωB97M-V also in C-PCM and a vacuum, 2 runs (2 to 10 atoms): 11 to 136 s each on 4 vCPUs (AMD EPYC, Intel Xeon)."]}